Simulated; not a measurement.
{"formula": "Cu5AuZn4", "space_group": "P4/mmm", "property": "electric field gradients and quadrupole couplings", "method": {"name": "r²SCAN", "program": "dft", "known_error": "In our tests on 74 crystals, 83 quadrupole couplings of various elements lay typically 10% from the measured ones, and within 25% four times in five, though small ones can be far off."}, "notes": ["Spin–orbit coupling is left out, which can move the gradients at and beside Au. In our tests it moved some heavy elements' by next to nothing, and Bi's in Bi₂Se₃ by over half."], "caution": "Some of these results are doubtful; see the notes after them.", "values": {"sites": null}, "structure": {"cell": {"a": 2.964, "c": 14.626}, "sites": [["Cu", "1a", 0, 0, 0], ["Cu", "2g", 0, 0, 0.1945], ["Cu", "2g", 0, 0, 0.3858], ["Au", "1d", 0.5, 0.5, 0.5], ["Zn", "2h", 0.5, 0.5, 0.0971], ["Zn", "2h", 0.5, 0.5, 0.2914]], "relaxed_in": "r²SCAN", "starting_structure": "a calculated one from the Alexandria database"}, "ground_state": {"method": "r²SCAN", "program": "dft", "energy_above_hull_meV_per_atom": 25, "magnetic_order": "none"}, "notes_on_the_results": {"notes": ["The gradients are for atoms at rest. Vzz is the tensor's principal value of largest size, in 10²¹ V/m², and η its asymmetry. C_Q is the size of eQVzz/h, for ¹⁹⁷Au, which has spin 3/2 and Q = +547 mb (Stone, IAEA, INDC(NDS)-0833, 2021). A site's number counts its element's sites in the structure's order. None is given as a value, since a gradient at Au didn't settle.", "The gradient at Au didn't settle, since its Vzz of about 0.00 changes by 0.19 on a coarser mesh of k-points.", "Vzz at other sites: Cu1 −0.54, Cu2 −0.76, Cu3 −0.63, Zn1 −0.25, Zn2 +0.49.", "At another element's site that isn't called unsure, a coarser mesh of k-points may change the gradient by up to a quarter, or by 0.04 × 10²¹ V/m² where it is small."]}, "run_times": {"this_property": ["r²SCAN single point with electric field gradients (10 atoms, 3,136 k-points, 800 eV cutoff): 74 s on 16 vCPUs (AMD EPYC).", "r²SCAN single point with electric field gradients (10 atoms, 1,350 k-points, 800 eV cutoff): 1.9 min on 4 vCPUs (AMD EPYC).", "Together these used 27 vCPU-minutes."]}}